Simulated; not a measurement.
{"formula": "YSc3Ni2", "space_group": "Pmc2_1", "property": "Bader charges", "method": {"name": "r²SCAN, with Bader's analysis of the density", "program": "our DFT code", "known_error": "In our tests on over 100 crystals, our DFT code's and VASP's mean charges of an element differed by 0.01 e in the median, and by about 0.3 e at most, in perchlorates, where our DFT code's match a calculation with all the electrons."}, "notes": ["Sites are numbered by element in the order of the structure's list, and are given only where an element's atoms differ by 0.05 e or more.", "A Bader charge is not an oxidation state: in a salt it's usually smaller, and in an alloy it also counts how the atoms share the space.", "Our own script averages the atoms' charges, and gives any maximum of the density on a bond between two like atoms of a non-metal or metalloid to those atoms.", "Electrons between the atoms, as in an electride, count as an atom's unless the density has a maximum there."], "values": {"mean_charges_e": {"Y": 1.36, "Sc": 1.24, "Ni": -2.54}, "charges_of_unlike_sites_e": {"Sc1": 1.22, "Sc2": 1.17, "Sc3": 1.34, "Ni1": -2.61, "Ni2": -2.47}, "mean_basin_volumes_Å3": {"Y": 18.0, "Sc": 14.5, "Ni": 30.9}}, "structure": {"cell": {"a": 3.425, "b": 8.881, "c": 8.095}, "sites": [["Y", "2a", 0, 0.0691, 0], ["Sc", "2a", 0, 0.2922, 0.3336], ["Sc", "2b", 0.5, 0.2253, 0.6824], ["Sc", "2b", 0.5, 0.4382, 0.0168], ["Ni", "2a", 0, 0.4278, 0.741], ["Ni", "2b", 0.5, 0.0792, 0.277]], "relaxed_in": "r²SCAN", "starting_structure": "a calculated one from the Alexandria database"}, "ground_state": {"method": "r²SCAN", "program": "our DFT code", "energy_above_hull_meV_per_atom": 52, "magnetic_order": "none"}, "run_times": {"this_property": ["Our DFT code, r²SCAN single point with Bader charges (12 atoms, 352 k-points): 2.6 min on 4 vCPUs (Intel Xeon)."]}}